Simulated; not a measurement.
{"formula": "Ba3Y4O9", "space_group": "R32", "property": "surface energy and band edges", "of": {"face": "(0 1 -1 2)", "terminations": ["BaO, with O at 0.62 Å beneath it as cut", "O, with Ba at 0.19 Å beneath it as cut"]}, "method": {"name": "r²SCAN on a slab", "program": "dft"}, "notes": ["The slab's two sides differ, so its energy and stress are their means, and any pair of numbers is in the order of the terminations.", "The slab is bare and stoichiometric. A learned potential (PET-OMat) chose its cut and starting positions, from which r²SCAN relaxed it, with its middle held.", "The remaining notes are on the crystal's structure and ground state.", "The gap in r²SCAN is typically 20 to 30% too narrow, by our tests."], "caution": "Some of these results are doubtful; see the notes after them.", "structure": {"cell": {"a": 6.096, "c": 25.438}, "sites": [["Ba", "3a", 0, 0, 0], ["Ba", "6c", 0, 0, 0.4169], ["Y", "6c", 0, 0, 0.1565], ["Y", "6c", 0, 0, 0.2819], ["O", "9d", 0.4357, 0, 0], ["O", "18f", 0.0138, 0.5694, 0.4437]], "relaxed_in": "r²SCAN", "starting_structure": "a calculated one from the Materials Project", "slab": {"atoms": 48, "thickness_A": 14.6, "surface_cell": {"a": 6.1, "b": 9.18, "gamma": 90.0}}}, "values": {"mean_surface_energy_J_per_m2": null, "ionisation_energy_eV": null, "electron_affinity_eV": null}, "ground_state": {"method": "r²SCAN", "program": "dft", "energy_above_hull_meV_per_atom": 24, "magnetic_order": "none"}, "notes_on_the_results": {"notes": ["More than 3.5 Å below the face, neighbouring atoms move 0.5 Å against each other as the slab relaxes, so it may no longer be a piece of this crystal. So its figures are unreliable, and none is given as a value.", "The cut breaks 7.1 Ba–O (2.66 to 2.79 Å) and 5.4 Y–O (2.21 to 2.23 Å) bonds per nm², besides 7.1 Ba–O (3.37 to 3.44 Å) contacts, for the two new faces together.", "The remaining notes are on the crystal's structure and ground state.", "The crystal's relaxation began in space group R3 with 16 atoms in the primitive cell, and ended within 0.03 Å of the higher symmetry of space group R32."], "on_the_method": {"known_error": "None applies, since it gives no value."}}, "run_times": {"this_property": ["The learned potential PET-OMat, first guess at the structure, which DFT may not use (16 atoms): 9 s on 4 vCPUs (Intel Xeon).", "The learned potential PET-OMat, screening and relaxations of candidate slabs, 3 runs (at most 128 atoms): from 50 s (1 face) to 10 min (14 faces) on 16 vCPUs, summing to 13 min.", "r²SCAN single point, 8 runs: from 13 s (32 atoms, 40 k-points) to 18 min (160 atoms, 8 k-points, cell with vacuum) on 16 vCPUs, summing to 27 min.", "r²SCAN single point, 6 runs: from 15 s (16 atoms, 60 k-points) to 39 s (32 atoms, 16 k-points, cell with vacuum) on 4 vCPUs (AMD EPYC), summing to 2.5 min.", "r²SCAN relaxation in a fixed cell, 7 runs (cell with vacuum): from 47 s (32 atoms, 9 k-points, 7 steps) to 49 min (160 atoms, 3 k-points, 14 steps) on 16 vCPUs (AMD EPYC), summing to 67 min.", "r²SCAN single point with band energies, 3 runs (cell with vacuum): from 30 s (48 atoms, 16 k-points, bands at 8 k-points) to 36 min (160 atoms, 8 k-points, bands at 11 k-points) on 16 vCPUs (AMD EPYC), summing to 38 min.", "r²SCAN single point with band energies, 2 runs (16 atoms, bands at 1 k-point): 5 s (25 k-points) and 6 s (32 k-points) on 4 vCPUs (AMD EPYC).", "HSE06 single point with band energies (16 atoms, 25 k-points, bands at 4 k-points): 1.7 min on 16 vCPUs (AMD EPYC).", "HSE06 single point, 2 runs (32 atoms, 4 k-points, cell with vacuum): 72 s to 4.3 min each on 16 vCPUs (AMD EPYC).", "Together these used 41 vCPU-hours.", "These runs were for 4 cuts of its faces together."]}}